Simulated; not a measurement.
{"formula": "SrZn2(AsO4)2", "space_group": "P2_1/c", "property": "doping limits", "method": {"name": "r²SCAN supercells of the charged native defects, at one k-point, corrected for their size, and set against HSE06's band edges", "program": "VASP 6.6.1, with our DFT code for the band edges and the permittivity, and pydefect 0.10.1 for the correction", "known_error": "Where two crystals' limits differed by 0.75 eV or more, the one with the lower value had reached the higher measured carrier density in 26 of 26 p-type pairs, mostly against three oxides, and 36 of 47 n-type ones, and in wide gaps the limits can be too hopeful by 0.7 eV or more."}, "notes": ["The limits are from vacancies of Sr, Zn, As and O; the vacancy of a whole AsO₄ ion; interstitial Sr, Zn, As and O; the antisites O on Sr, O on Zn, O on As, Sr on O, Zn on O, As on O, As on Sr, As on Zn and Zn on As. Of the sites of O, only three were calculated. Net charges are in brackets, with any spin. With its electrons paired, each is taken at its usual charges, or, if it has none, at growing charges of both signs, up to one that is too great for it, and beyond 4 only as far as its ions' full charges lead. Unpaired electrons are tried where one of those states has a level for them. A listed state needn't be the defect's stable one anywhere in the gap, and at a high charge may include carriers that the host traps beside it. No molecular ion was calculated as an interstitial. The supercell has 104 atoms, and its images lie 12.4 Å apart. There, at one mean-value k-point, away from Γ, VASP relaxed 192 defect structures with PBEsol, and then, with r²SCAN, each defect's best at each charge that it held. A relaxation stops, often at its first step in the second functional, once it is predicted to gain under 4 meV more in the first or 8 meV in the second, and that gain is counted. One that runs out of steps may have up to 50 meV left. The size correction (after Kumagai and Oba) uses a static permittivity of 7.1 to 7.6 by axis.", "A limit is the Fermi level at which the first of these native defects costs nothing, and says nothing of whether a dopant dissolves or is shallow.", "The remaining notes are on the crystal's structure and ground state.", "The gap in r²SCAN is typically 20 to 30% too narrow, by our tests."], "caution": "Some of these results are doubtful; see the notes after them.", "values": {"host_band_gap_eV": 5.08, "p_type_limit_above_valence_band_eV": 1.84, "n_type_limit_below_conduction_band_eV": 0.44, "growth_for_these_limits": "the best for each doping", "are_only_lower_bounds": true}, "structure": {"cell": {"a": 8.597, "b": 9.753, "c": 9.278, "beta": 92.06}, "sites": [["Sr", "4e", 0.2487, 0.0834, 0.1149], ["Zn", "4e", 0.0769, 0.6851, 0.0485], ["Zn", "4e", 0.4276, 0.0735, 0.7217], ["As", "4e", 0.0595, 0.0827, 0.7512], ["As", "4e", 0.4503, 0.7033, 0.062], ["O", "4e", 0.0195, 0.0647, 0.312], ["O", "4e", 0.0607, 0.6255, 0.6151], ["O", "4e", 0.0693, 0.2002, 0.6189], ["O", "4e", 0.2382, 0.0664, 0.8324], ["O", "4e", 0.2832, 0.6322, 0.0002], ["O", "4e", 0.4164, 0.2056, 0.5677], ["O", "4e", 0.4283, 0.6331, 0.6186], ["O", "4e", 0.4746, 0.1037, 0.3025]], "relaxed_in": "r²SCAN", "starting_structure": "a measured one from the Crystallography Open Database"}, "ground_state": {"method": "r²SCAN", "program": "our DFT code", "energy_above_hull_meV_per_atom": 0, "magnetic_order": "none"}, "notes_on_the_results": {"notes": ["Aligned by the mean electrostatic potential, HSE06's valence-band top lies 0.89 eV below r²SCAN's, and its conduction-band bottom 0.43 eV above r²SCAN's, whose gap is 3.75 eV with the supercell's settings. The chemical potentials are bounded by the crystal's competing phases, calculated in our DFT code with r²SCAN at 0 K, and by O₂ at 1000 K and 1 bar, with free energies from CODATA and the NIST-JANAF tables. Any lower form of its own formula is ignored.", "p-type limit: 1.84 eV, counted from the valence-band top into the gap. With the Fermi level there, interstitial Zn (2+) costs nothing. This is in the growth that favours p-type doping most, with chemical potentials, counted from the elements at 0 K, of −6.57 eV for Sr, −2.43 eV for Zn, −2.12 eV for As and −1.10 eV for O, in equilibrium with O₂ gas at 1000 K and 1 bar, solid Sr₃(AsO₄)₂ from the Materials Project and solid SrAs₂O₆ from the Materials Project.", "In that growth, with the Fermi level at the valence-band top, the formation energies, in the order in which the donors would pin it, are −3.68 eV for interstitial Zn (2+), −3.06 eV for interstitial Sr (2+), −3.49 eV for As on Zn (3+), −4.27 eV for Zn on O (4+), −2.05 eV for Zn on O (2+), −1.97 eV for the O vacancy (2+), −2.88 eV for the AsO₄ vacancy (3+), −3.79 eV for Sr on O (4+), −1.81 eV for As on Zn (2+, spin 1/2), −2.58 eV for interstitial As (3+), −2.51 eV for Zn on O (3+, spin 1/2), −1.42 eV for Sr on O (2+), −1.94 eV for Sr on O (3+, spin 1/2), −0.53 eV for As on Zn (+), −1.29 eV for As on O (3+), −1.97 eV for As on O (5+), −0.53 eV for interstitial As (2+, spin 1/2), −0.24 eV for As on O (4+, spin 1/2), 0.74 eV for As on O (2+, spin 1/2), 0.67 eV for the O vacancy (+, spin 1/2), 0.74 eV for As on Sr (+), 0.83 eV for interstitial Zn (+, spin 1/2), 1.70 eV for Zn on O (+, spin 1/2), 5.15 eV for O on As (3+), 3.87 eV for O on As (2+, spin 1/2), 4.33 eV for O on Zn (2+), 2.59 eV for As on O (+), 4.50 eV for O on Zn (+, spin 1/2), 5.92 eV for O on As (+) and 6.94 eV for O on Sr (+, spin 1/2). Where a defect costs more at a greater charge, by these energies it never takes that charge with the Fermi level in the gap. For a lower form of As on O (5+) there is only a rough estimate from PBEsol, by which it would pin the Fermi level later. Interstitial Zn (2+) has 5 O at 1.98 to 2.13 Å.", "n-type limit: 0.44 eV, counted from the conduction-band bottom into the gap. With the Fermi level there, the Zn vacancy (2−) costs nothing. This is in the growth that favours n-type doping most, with chemical potentials, counted from the elements at 0 K, of −5.59 eV for Sr, −1.45 eV for Zn, −0.69 eV for As and −1.83 eV for O, in equilibrium with solid Sr₃(AsO₄)₂ from the Materials Project, solid ZnO from the Materials Project and solid Zn₃As₂O₆ from the Materials Project.", "In that growth, with the Fermi level at the conduction-band bottom, the formation energies, in the order in which the acceptors would pin it, are −0.89 eV for the Zn vacancy (2−), −0.82 eV for the Sr vacancy (2−), −0.34 eV for interstitial O (2−), 0.07 eV for O on Sr (4−), 0.44 eV for O on Zn (4−), 0.98 eV for Zn on As (3−), 1.22 eV for O on Zn (3−, spin 1/2), 2.38 eV for the As vacancy (5−), 1.60 eV for O on Sr (3−, spin 1/2), 2.95 eV for the As vacancy (4−, spin 1/2), 1.74 eV for Zn on O (2−), 1.85 eV for Zn on As (2−, spin 1/2), 4.72 eV for O on As (5−), 3.87 eV for Zn on O (4−), 2.02 eV for O on Zn (2−), 4.58 eV for O on As (4−, spin 1/2), 3.58 eV for Zn on O (3−, spin 1/2), 1.26 eV for interstitial O (−, spin 1/2), 1.32 eV for As on O (−), 3.09 eV for O on Sr (2−), 5.00 eV for O on As (3−), 4.01 eV for Sr on O (2−), 2.17 eV for the Zn vacancy (−, spin 1/2), 2.52 eV for Zn on O (−, spin 1/2), 2.52 eV for the Sr vacancy (−, spin 1/2), 6.26 eV for O on As (2−, spin 1/2), 4.38 eV for O on Zn (−, spin 1/2), 4.70 eV for Sr on O (−, spin 1/2), 5.20 eV for O on Sr (−, spin 1/2) and 8.46 eV for O on As (−). Where a defect costs more at a greater charge, by these energies it never takes that charge with the Fermi level in the gap. For O on As (7−) and Sr on O (4−) there is only a rough estimate from PBEsol, by which each would pin the Fermi level later. Around the Zn vacancy (2−), its 4 nearest O (at first 1.92 to 1.98 Å away) move about 0.2 Å outwards.", "HSE06 often falls short in a gap this wide. DD-RSH-CAM, a hybrid whose exact exchange follows the crystal's screening in r²SCAN, puts the band edges 7.7 eV apart, by our DFT code and without spin–orbit coupling. In oxides that is often 0.5 eV or more too wide. With its edges in place of HSE06's, the same defects would give a p-type limit of 3.70 eV and an n-type limit of 1.21 eV. That can't be trusted across so large a difference, but the limits from HSE06 are probably too hopeful.", "Interstitial As (5+), interstitial As (4+), O on Sr (2+), O on Zn (4+), O on Zn (3+), As on O (7+), As on O (6+), As on Sr (3+) and As on Sr (2+) are left out, since each doesn't hold that charge here, and takes electrons from the valence band or from distant atoms. As on O (3−) and As on O (2−) are left out, since each doesn't hold that charge here, and gives electrons to the conduction band or to distant atoms. Whether a defect holds a charge was tested only in PBEsol or r²SCAN, so a state that is left out might be held with the Fermi level between r²SCAN's band edge and HSE06's. One of the runs for O on As (+) gave no usable energy, so a cheaper form may have been missed. A hole or an electron in a wide orbital that is made of a band's own states is taken to move with that band's edge from r²SCAN to HSE06. The formation energies above include that change, which is 0.43 eV for interstitial Zn (+, spin 1/2) and 0.89 eV for O on Sr (+, spin 1/2).", "A self-trapped electron in the perfect crystal, which isn't counted here, costs nothing with the Fermi level 0.45 eV below the conduction-band bottom, so by this method it pins the Fermi level there first."]}, "run_times": {"this_property": ["Our DFT code, r²SCAN single point (52 atoms, 16 k-points): 14 s on 16 vCPUs (AMD EPYC).", "Our DFT code, HSE06 single point (52 atoms, 8 k-points): 3.6 min on 32 vCPUs (AMD EPYC).", "Our DFT code, r²SCAN single point with band energies (52 atoms, 36 k-points, bands at 4 k-points): 24 s on 16 vCPUs (AMD EPYC).", "Our DFT code, r²SCAN DFPT Γ-point phonons, permittivity and Born charges with their ground state (52 atoms, 16 k-points, further k-points of its own for the field's response): 5.8 min on 16 vCPUs (AMD EPYC).", "pydefect, finite-size charge corrections, 250 runs: 2 to 4 s each on 4 vCPUs, summing to 9.8 min.", "Our DFT code, r²SCAN DFPT permittivity and Born charges with their ground state (52 atoms, 16 k-points, further k-points of its own for the field's response): 70 s on 16 vCPUs (AMD EPYC).", "Our DFT code, RPA@r²SCAN dielectric matrix at one q-point with its ground state (52 atoms, 1 k-point, 3,243 empty bands, 100 eV screening cutoff): 3.5 min on 16 vCPUs (AMD EPYC).", "Our DFT code, DD-RSH-CAM single point (52 atoms, 8 k-points): 4.0 min on 32 vCPUs (AMD EPYC).", "Its runs, timed or not, include those on the perfect crystal, and any on an element, but not those behind its hull of competing phases."]}}